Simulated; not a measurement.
{"formula": "Li2PtO3", "space_group": "C2/m", "property": "band gap", "method": {"name": "HSE06, without phonons or spin–orbit coupling, but for the values that name the coupling", "program": "dft", "known_error": "We have no test on such crystals, and in our tests on nine compounds of Pd, Pt or Ir without moments, none an oxide, fluoride or chloride, HSE06 missed the measured gap by 0.3 eV on average, either way."}, "notes": ["If this gap lies between the filled and the empty d levels of Pt, excitations within that shell can absorb light far below it.", "HSE06's band edges were sought on its k-mesh, at points where the ground state's bands lie at or near their edges, and where its own levels pointed to a narrower gap. So a place that symmetry doesn't fix is usually taken from those bands, and is only rough.", "The change that spin–orbit coupling makes to the gap is from HSE06 made self-consistent with it.", "Coordinates of k are in the reciprocal axes of the conventional cell."], "values": {"band_gap_eV": 3.74, "gap_type": "indirect", "valence_top_at": "zone-boundary point k = (0, 1, 0)", "conduction_bottom_at": "near k = (0.14, 1, 0.38)", "least_direct_gap_eV": 3.81, "least_direct_gap_at": "near k = (0.11, 1, 0.39)", "band_gap_with_spin_orbit_eV": 3.72, "least_direct_gap_with_spin_orbit_eV": 3.78}, "measured": ["Measured: band gap 2.3 eV (UV-visible reflectance)."], "structure": {"cell": {"a": 5.195, "b": 8.986, "c": 5.071, "beta": 110}, "sites": [["Li", "2a", 0, 0, 0], ["Li", "2d", 0, 0.5, 0.5], ["Li", "4g", 0, 0.3372, 0], ["Pt", "4h", 0, 0.1667, 0.5], ["O", "4i", 0.2319, 0, 0.7357], ["O", "8j", 0.249, 0.1735, 0.2668]], "relaxed_in": "r²SCAN", "starting_structure": "a calculated one from the Open Quantum Materials Database"}, "ground_state": {"method": "r²SCAN", "program": "dft", "energy_above_hull_meV_per_atom": 0, "band_gap_eV": 2.41, "band_gap_with_spin_orbit_eV": 2.35, "magnetic_order": "none"}, "run_times": {"this_property": ["HSE06 single point with band energies, 2 runs (12 atoms): 10 s (36 k-points, bands at 2 k-points) and 13 s (100 k-points, bands at 6 k-points) on 16 vCPUs (AMD EPYC).", "HSE06+SOC single point with band energies (12 atoms, 36 k-points, bands at 2 k-points): 52 s on 16 vCPUs (AMD EPYC).", "Together these used 20 vCPU-minutes."]}}